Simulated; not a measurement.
{"formula": "LaMg2Bi2", "space_group": "Cmcm", "property": "Bader charges", "method": {"name": "r²SCAN+rVV10, with Bader's analysis of an all-electron density by linearised augmented plane waves (LAPW), on the structure that was relaxed by PAW", "program": "The DFT code, after a first analysis in the DFT code", "known_error": "LAPW is used since a first analysis by PAW showed a very flat density between the atoms. There a small change of the density can create, remove or multiply the electrons outside the atoms, and the DFT code warns that even a small error or strain can change an atom's charge by over 1 e. We give no figure for LAPW's own error, and these values are for one functional, one volume and one k-mesh, and for its default basis. A larger basis can still change or remove a faint maximum."}, "notes": ["Sites are numbered by element in the order of the structure's list, and are given only where an element's atoms differ by 0.05 e or more.", "A Bader charge is not an oxidation state: in a salt it's usually smaller, and in an alloy it also counts how the atoms share the space.", "Our own script averages the atoms' charges, and gives any maximum of the density on a bond between two like atoms of a non-metal or metalloid to those atoms.", "Electrons between the atoms, as in an electride, count as an atom's unless the density has a maximum there.", "The values leave out spin–orbit coupling."], "caution": "The crystal's structure or ground state is in some doubt; see the notes after the results.", "values": {"mean_charges_e": {"La": 1.43, "Mg": 0.66, "Bi": -1.3}, "charges_of_unlike_sites_e": {"Mg1": 0.33, "Mg2": 0.98, "Bi1": -2.02, "Bi2": -0.58}, "mean_basin_volumes_Å3": {"La": 24.8, "Mg": 16.6, "Bi": 40.9}, "electrons_outside_the_atoms_per_formula_unit": 0.14}, "structure": {"cell": {"a": 4.513, "b": 27.728, "c": 4.521}, "sites": [["La", "4c", 0, 0.1566, 0.25], ["Mg", "4c", 0, 0.5418, 0.25], ["Mg", "4c", 0, 0.9607, 0.25], ["Bi", "4c", 0, 0.383, 0.25], ["Bi", "4c", 0, 0.7503, 0.25]], "relaxed_in": "r²SCAN+rVV10", "starting_structure": "a calculated one from the Alexandria database"}, "ground_state": {"method": "r²SCAN+rVV10", "program": "dft", "energy_above_hull_meV_per_atom": 78, "magnetic_order": "none"}, "notes_on_the_results": {"notes": ["The density has maxima away from the nuclei, whose 0.14 electrons per formula unit belong to no atom.", "Those maxima are faint: on the way to a nearby nucleus the density falls by at most 0.064%. The charges of a formula unit's atoms add up to the electrons outside the atoms, and so depend on them too.", "Without the faint maxima, the charge of one of Mg's sites would be about 0.14 e lower, by a rough estimate that shares each maximum equally among its nearest atoms.", "No other run in this record confirms LAPW's figures.", "The remaining notes are on the crystal's structure and ground state.", "Another structure of this formula, one from Alexandria in space group P-3m1, lies 35 meV per atom below the crystal."]}, "run_times": {"this_property": ["r²SCAN+rVV10 single point with Bader charges (10 atoms, 432 k-points): 16 s on 16 vCPUs (AMD EPYC).", "r²SCAN+rVV10 all-electron LAPW single point with Bader charges (10 atoms, 432 k-points): 3.1 min on 4 vCPUs (Intel Xeon).", "Together these used 17 vCPU-minutes."]}}